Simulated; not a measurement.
{"formula": "TlZnPuTe3", "space_group": "Cmcm", "property": "relaxed structure and formation energy", "method": {"name": "r²SCAN+rVV10", "program": "dft", "known_error": "On compounds of Pa to Cm in our tests, with or without rVV10, it missed over 50 measured formation enthalpies by 0.07 to 0.08 eV per atom and 147 volumes by 2.2% on average."}, "notes": ["A learned potential took the relaxation's first steps, and DFT finished it. No distortion of lower symmetry was looked for, except any that an order of spins or orbitals brings, so the crystal may be unstable against one.", "The values with spin–orbit coupling rest on a further run, with no atom moved and the spins started along c. All the others leave it out. With Pa to Cm we haven't tested the coupling's effect on the formation energy against measurement, and it can differ much between functionals and between programs.", "The hull is built from a list of measured and predicted phases of these elements, in the same method. Most of those were relaxed by a learned potential and then loosely by DFT, which in a few left the potential's cell as it was.", "In our tests the cohesive energies of Th to Cm missed by up to 1 eV per atom.", "Without spin–orbit coupling, which lowers free atoms of Tl, Pb, Bi and Po, the cohesive energy is too high.", "The density takes Pu's mass number as 244.", "A label such as Te1 counts that element's sites, in the structure's order.", "Our list of phases has no other structure of this formula, so none was compared.", "A partly filled 5f shell has several states in r²SCAN, and a calculation can end in one that is up to 0.1 eV per atom above the lowest, with another gap and another ranking of the magnetic orders.", "The moments on plutonium are the spins alone, without the orbital moment, which opposes the spin and is usually as large or larger. The real moments on plutonium, and their order, may be quite different, or they may vanish. With five 5f electrons plutonium's real moment is about 1 μB at most, and with six it is zero, so a larger spin here doesn't mean a larger real moment.", "Plutonium has no stable isotope, so this crystal is radioactive.", "r²SCAN+rVV10 can choose the wrong magnetic order, or give one to a crystal that really has none."], "caution": "Some of these results are doubtful; see the notes after them.", "values": {"formation_energy_eV_per_atom": -0.856, "energy_above_hull_meV_per_atom": 18, "cohesive_energy_eV_per_atom": 3.4, "band_gap_eV": 0.39, "gap_is_direct": false, "least_direct_gap_eV": 0.7, "density_g_per_cm3": 7.66, "volume_Å3_per_atom": 32.39, "magnetic_order": "ferromagnetic", "kind_of_order_is_decided_in_this_method": false, "net_moment_μB_per_formula_unit": 5.0, "formation_energy_with_spin_orbit_eV_per_atom": -0.812, "band_gap_with_spin_orbit_eV": 0.39, "dimensions_of_bonding": 3, "is_polar": false, "nearest_neighbours_Å": {"Zn–Te": 2.64, "Pu–Te": 3.13, "Tl–Te": 3.47}, "neighbours": {"Tl": "8 Te (4 at 3.47, 2 at 3.52 and 2 at 4.11 Å) and 2 Zn at 3.85 Å [1 more Te at 4.83 Å]", "Zn": "4 Te (2 at 2.64 and 2 at 2.75 Å) [ZnTe₄ tetrahedron]", "Pu": "6 Te at 3.13 Å [PuTe₆ octahedron]", "Te1": "2 Zn at 2.75 Å (105° apart), 2 Pu at 3.13 Å and 2 Tl at 3.52 Å", "Te2": "1 Zn at 2.64 Å, 2 Pu at 3.13 Å and 3 Tl (2 at 3.47 and 1 at 4.11 Å)"}, "shortest_distances_of_other_pairs_Å": {"Zn–Pu": 3.7}, "lowest_mixture_of_other_formulas": [{"formula": "TlPuTe2", "space_group": "R-3m", "share_of_atoms": 0.667, "formation_energy_eV_per_atom": -1.043, "structure_is_from": "Alexandria"}, {"formula": "ZnTe", "space_group": "F-43m", "share_of_atoms": 0.333, "formation_energy_eV_per_atom": -0.534, "structure_is_from": "the Materials Project"}], "energy_above_that_mixture_meV_per_atom": 18}, "structure": {"cell": {"a": 4.376, "b": 15.169, "c": 11.709}, "sites": [["Tl", "4c", 0, 0.2454, 0.25], ["Zn", "4c", 0, 0.5366, 0.25], ["Pu", "4a", 0, 0, 0], ["Te", "4c", 0, 0.9268, 0.25], ["Te", "8f", 0, 0.362, 0.5664]], "relaxed_in": "r²SCAN+rVV10", "before_relaxation": {"source": "a calculated one from the Open Quantum Materials Database", "space_group": "Cmcm", "cell": {"a": 4.395, "b": 15.572, "c": 11.693}, "sites": [["Tl", "4c", 0, 0.2436, 0.25], ["Zn", "4c", 0, 0.5339, 0.25], ["Pu", "4a", 0, 0, 0], ["Te", "4c", 0, 0.9266, 0.25], ["Te", "8f", 0, 0.3658, 0.5642]]}}, "notes_on_the_results": {"notes": ["Another state ties with parallel spins, which are shown by convention.", "Through its 8 Te, Tl shares faces with 2 Tl, edges with 4 Tl, 3 Zn and 6 Pu, and corners with 4 Zn and 4 Pu. Through its 4 Te, Zn shares edges with 3 Tl and 4 Pu, and corners with 4 Tl and 2 Zn (Zn–Te–Zn 105°). Through its 6 Te, Pu shares edges with 6 Tl, 4 Zn and 2 Pu, and corners with 4 Tl and 2 Pu (Pu–Te–Pu 138°).", "The formation energy is relative to hcp Tl, hcp Zn, distorted δ-Pu (not its usual form, antiferromagnetic in r²SCAN+rVV10, unlike the real metal) and trigonal Te.", "The magnetic order is undecided, since the lowest states are too close to rank with confidence.", "The gap depends on the order: in r²SCAN+rVV10 and on the same k-points, another state, with opposed spins and no net moment, has a gap that is 0.13 eV wider.", "The band gap is indirect, from Γ to a point near k = (0.4, 1, 0). Both edges of the gap belong to the majority spin. The least direct gap within one spin lies at Γ. Here k is in the reciprocal axes of the conventional cell.", "Spin–orbit coupling changes the gap by at most a third, and on average narrows the direct gaps by under a third of the least one, so the bands are taken not to be inverted by it.", "In r²SCAN+rVV10, a gap as narrow as this crystal's is often half the real one, or less."]}, "run_times": {"relaxation_and_ground_state": ["The learned potential PET-OMat, first guess at the structure, which DFT may not use (12 atoms): 8 s on 4 vCPUs (AMD EPYC).", "r²SCAN+rVV10 single point (12 atoms, 24 k-points, spin-polarised): 3.0 min on 4 vCPUs (Intel Xeon).", "r²SCAN+rVV10 single point, 12 runs (spin-polarised): from 33 s to 2.7 min (both of those: 24 atoms, 40 k-points, light settings) on 16 vCPUs, summing to 16 min.", "r²SCAN+rVV10 relaxation, 3 runs (spin-polarised): from 2.6 min (12 atoms, 120 k-points, 2 steps) to 10 min (24 atoms, 60 k-points, 2 steps) on 16 vCPUs (Intel Xeon), summing to 21 min.", "r²SCAN+rVV10 single point with band energies, 3 runs (12 atoms, spin-polarised): from 49 s (48 k-points, bands at 15 k-points) to 3.0 min (120 k-points, bands at 15 k-points) on 16 vCPUs (Intel Xeon), summing to 6.1 min.", "r²SCAN+rVV10+SOC single point with band energies, 2 runs (12 atoms, 48 k-points): 5.3 min (bands at 15 k-points) and 20 min (with a search for the band edges over many further k-points) on 16 vCPUs (Intel Xeon).", "Together these used 19 vCPU-hours."]}}